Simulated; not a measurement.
{"formula": "Sr4Al6O12(SO4)", "space_group": "I-43m", "property": "band gap", "method": {"name": "HSE06, without phonons or spin–orbit coupling, but for the values that name the coupling", "program": "dft"}, "caution": "The crystal's structure or ground state is in some doubt; see the notes after the results.", "structure": {"cell": {"a": 9.494}, "sites": [["Sr", "8c", 0.2374, 0.2374, 0.2374], ["Al", "12d", 0.25, 0.5, 0], ["S", "2a", 0, 0, 0], ["O", "8c", 0.0899, 0.0899, 0.0899], ["O", "24g", 0.1588, 0.1588, 0.4902]], "relaxed_in": "r²SCAN", "starting_structure": "a calculated one from the Open Quantum Materials Database"}, "values": {"band_gap_eV": 5.71, "gap_type": "direct", "valence_top_at": "Γ", "conduction_bottom_at": "Γ", "least_direct_gap_eV": 5.71, "band_gap_with_spin_orbit_eV": 5.71}, "ground_state": {"method": "r²SCAN", "program": "dft", "energy_above_hull_meV_per_atom": 9, "band_gap_eV": 4.62, "magnetic_order": "none"}, "notes_on_the_results": {"notes": ["Spin–orbit coupling doesn't change the gap in r²SCAN on this structure, and so is taken not to change HSE06's.", "The remaining notes are on the crystal's structure and ground state.", "The crystal lies 9 meV per atom above another structure of this formula, in space group Aem2."], "on_the_method": {"known_error": "In our tests on crystals other than halides to which it gave 4 to 6 eV, HSE06 missed 14 measured band gaps by 0.4 eV on average, nearly always too narrow, and 28 edges of absorption by as much, either way."}}, "run_times": {"this_property": ["HSE06 single point with band energies (27 atoms, 3×3×3 k-mesh, bands at 3 k-points): 50 s on 16 vCPUs (AMD EPYC).", "r²SCAN+SOC single point with band energies (27 atoms, 3×3×3 k-mesh, with a search for the band edges over many further k-points): 60 s on 16 vCPUs (AMD EPYC).", "Together these used 29 vCPU-minutes.", "Of these, the runs added for a study of the band edges with spin–orbit coupling (methods run: r²SCAN+SOC) used 16 vCPU-minutes.", "A calculation may also rest on runs that weren't added for it."]}}